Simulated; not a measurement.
{"formula": "CdGe2O5", "space_group": "P-1", "property": "orbital make-up of the electronic states", "method": {"name": "r²SCAN, with Löwdin's projections of the states", "program": "our DFT code", "known_error": "In our tests on 61 crystals, our DFT code and VASP agreed within 0.05 eV on a centre and 1 point on a share nine times in ten, but another choice of orbitals often changes a share by 10 to 60% of itself, and typically moves a centre by 0.1 eV, or by 0.3 for an early metal's d and 0.7 for a metal's p."}, "notes": ["Our DFT code projects the states on free atoms' orbitals, made orthogonal by Löwdin's method, and our own script averages over energy, so counts and shares are approximate.", "A shell's centre is the mean energy of the middle 80% of its filled states, over all its element's atoms, and its marks are the means around their 10% and 90% points. Its count includes its share of the bonds, so a formally empty shell has one too.", "What a shell has below the lowest energy that is counted, as in the 2s bands of N, O and F, is left out, so its count can be short.", "In our tests against measurement (in arXiv:1505.05245 and arXiv:2007.11150), r²SCAN put the d states of Zn and Cd 1.6 to 3.2 eV too high.", "Energies are from the valence-band top, and states are counted down to −12 eV, or −17 for Cd 4d and Ge 4s. A shell may have gaps between its marks, so its centre is a mean and needn't be a level. Weight in a distant band can pull a mark far out, and the centre too.", "The shares of the highest filled and the lowest empty state are means over any states that are degenerate with them. Those within 0.3 eV can differ, since a flatter band nearby can outweigh that state.", "The remaining notes are on the crystal's structure and ground state.", "The gap of an oxide of Zn, Cd, In or tetravalent Sn in r²SCAN is often half the real one."], "caution": "Some of these results are doubtful; see the notes after them.", "structure": {"cell": {"a": 5.347, "b": 5.537, "c": 6.925, "alpha": 105.39, "beta": 102.05, "gamma": 106.88}, "sites": [["Cd", "2i", 0.3384, 0.6894, 0.2326], ["Ge", "1a", 0, 0, 0], ["Ge", "1b", 0, 0, 0.5], ["Ge", "2i", 0.3136, 0.6802, 0.749], ["O", "2i", 0.0645, 0.6765, 0.8799], ["O", "2i", 0.0848, 0.9441, 0.2513], ["O", "2i", 0.2767, 0.3546, 0.6006], ["O", "2i", 0.2907, 0.8734, 0.5878], ["O", "2i", 0.3767, 0.2199, 0.0503]], "relaxed_in": "r²SCAN", "starting_structure": "a calculated one from the Materials Project"}, "values": {"filled_shells": {"Cd 4d": {"electrons_per_atom": 9.9, "centre_eV": -6.32, "lower_mark_eV": -6.8, "upper_mark_eV": -4.6}, "Ge 4s": {"electrons_per_atom": 0.6, "centre_eV": -7.81, "lower_mark_eV": -9.3, "upper_mark_eV": -4.9}, "Ge 4p": {"electrons_per_atom": 1.0, "centre_eV": -4.71, "lower_mark_eV": -7.2, "upper_mark_eV": -2.3}, "O 2p": {"electrons_per_atom": 5.1, "centre_eV": -2.74, "lower_mark_eV": -6.6, "upper_mark_eV": -0.6}}, "shares_within_0.3_eV_of_the_valence_band_top_percent": {"O 2p": 96, "Cd 4d": 2, "Ge 4p": 1, "the rest": 2}, "shares_within_0.3_eV_of_the_conduction_band_bottom_percent": {"Ge 4s": 29, "O 2p": 8, "Ge 4p": 1, "the rest": 63}, "shares_of_the_highest_filled_state_percent": {"O 2p": 96, "Cd 4d": 2, "the rest": 2}, "shares_of_the_lowest_empty_state_percent": {"Ge 4s": 30, "O 2p": 4, "the rest": 66}}, "ground_state": {"method": "r²SCAN", "program": "our DFT code", "energy_above_hull_meV_per_atom": 7, "magnetic_order": "none"}, "notes_on_the_results": {"notes": ["The rest of the states lies in shells that aren't named, such as most elements' outer s, or in no orbital, as between the atoms. At the conduction-band bottom it is so large that the named shells are a poor description. Most metals' empty p shells aren't projected on, so their neighbours' counts and shares take in part of that weight."]}, "run_times": {"this_property": ["Our DFT code, r²SCAN single point with density of states (16 atoms, 100 k-points, 1,188-point k-mesh for the density of states): 42 s on 16 vCPUs (AMD EPYC)."]}}